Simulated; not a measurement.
{"material": "amorphous SiO₂/largely crystalline HfO₂ with an oxide layer of 50% Ge and 50% Lu, at 10.9×10¹⁴ cations/cm²", "family": "thinner and thicker dipole layers between amorphous silica and largely crystalline hafnia", "design": {"dopant": "Ge", "codopant": "Lu", "share": 50, "cations": 12}, "added_cations_1e14_per_cm2": {"Ge": 5.44, "Lu": 5.44}, "method": "Learned potentials made this structure. NEP89 quenched the two films, and PET-MAD relaxed them, and then, with every mass set to 25 u, melted the middle of the stack at 5000 K, held it at 3200 K for 4.5 ps, cooled it to 1400 K in 9 ps and then to 100 K, and relaxed it. r²SCAN at 500 eV (PAW, Γ point, dipole correction) then relaxed it for up to 12 steps, towards 0.12 eV/Å. Atoms tagged 0 stayed where the potentials put them, and those tagged 2 moved as one body. The undoped stacks' and crystalline oxides' values were calculated beforehand in the DFT code, with the same PAW files. A threshold shift is the vacuum step of a blank, which is the same stack with a layer of HfO₂, less this stack's. The blank's layer has as many cations as this one. What HSE06 adds to the blank is taken from a blank with eight. No cell was tested for whether bonds still join the silica to the hafnia.", "check_against_measurements": "At this dose the method failed its check. With La, Al and Y, mean shifts from the blank were 0.37 V off, where predicting no shift gives 0.29, though the three came out in the measured order. From the stack with no layer, which wasn't the check's zero, they were 0.20 V off. The measured values were interpolated or scaled from other doses, and the other elements and quantities are unchecked at this one. No measured shift was compared for Ge. No measured shift was compared for Lu.", "limits": "There is no silicon channel, gate metal or fixed charge, and the layer was put at the interface by hand. The potentials have no explicit long-range electrostatics. PET-MAD's energies favour large dipoles more than r²SCAN's do, so it probably exaggerates differences between layers. The slab's free faces can set its gap. The melt's height is fixed by an assumed volume for each oxide, which the added thickness mostly repeats.", "note": "This is one small glass. Its step scatters from glass to glass by 0.6 to 1.2 V, depending on the layer, so only the mean of many is a prediction. A state's shares are as the DFT code divides it among the atoms, and another division would give other shares.", "zero_of_the_shifts": "The blank only adds HfO₂ to HfO₂, which should shift nothing, yet its vacuum step lies 0.41 ± 0.05 V from that of the stack with no layer, for an unknown cause. So the zero of these shifts is unsure by about that much, and those from the blank were mostly more negative than the measured ones. This layer's mean shift is negative from the blank and positive from the stack with no layer, so the calculation doesn't show which way it moves a threshold.", "threshold_shift_of_all_cells_V": {"mean": -0.181, "standard_error": 0.082, "cells": 127, "mean_from_the_stack_with_no_layer": 0.219}, "r2SCAN": {"vacuum_step_hafnia_less_silica_eV": -2.0, "slab_gap_eV": 3.991, "highest_filled_state_shares": {"O": 0.92, "Si": 0.03, "Hf": 0.0, "Ge": 0.0, "Lu": 0.05}, "lowest_empty_state_shares": {"O": 0.4, "Si": 0.0, "Hf": 0.58, "Ge": 0.02, "Lu": 0.0}, "threshold_shift_V": 0.563, "largest_force_left_eV_per_angstrom": 0.116, "dopants": {"Ge": {"effective_coordination_number": 4.08, "oxygen_bond_angstrom": 1.772, "share_of_its_oxygens_on_Si": 0.09, "share_of_its_oxygens_on_Hf": 0.45}, "Lu": {"effective_coordination_number": 5.2, "oxygen_bond_angstrom": 2.203, "share_of_its_oxygens_on_Si": 0.31, "share_of_its_oxygens_on_Hf": 0.38}}, "Si_O_Si_bridges": 44, "oxygens_on_one_Si": 8, "O_O_bonds": 0}, "structure_from_the_learned_potentials": {"cell_angstrom": [10.5, 10.5, 30.0], "elements": "O O O O Si O Si O O O O O Si O O Si Si Si O Si Si O O O Si O Si O O Si O O O Si O O O O O Si Si O O Si O O O O O Si Si O O O O O O Si Si O Si O O O Si Si O O Si O O Si O Hf Hf O O O O O O O O O O O O Hf O O Hf Hf O O O Hf Hf O O Hf O Hf Hf O Hf Hf Hf Hf O O Hf O Hf O O O O O O O O O O Hf O O O O Hf Hf Hf Hf O O O O Hf O Hf O O Hf O O O Ge Ge O O Lu Ge O O O O Ge O Lu Lu O O O O Ge O O O O Lu O O O O O Lu Lu Ge", "tags": "010011110010000101000110111100010010000011101100100010111111000110101101212112222211122112221222111211121121112222121111211121222112122222212111111111111111111111111111111111111", "positions_angstrom": [[7.958, 3.794, 7.444], [6.054, 8.5, 9.798], [5.118, 6.359, 5.144], [9.864, 5.05, 5.893], [2.952, 9.582, 9.372], [0.614, 3.356, 9.57], [6.131, 4.594, 10.975], [4.85, 8.458, 12.211], [9.252, 0.925, 7.595], [0.346, 1.408, 5.462], [3.932, 0.663, 12.083], [6.62, 9.999, 7.458], [1.799, 3.466, 8.406], [5.679, 4.941, 7.233], [5.818, 0.955, 5.285], [1.443, 8.162, 11.266], [1.825, 1.175, 6.14], [5.886, 7.711, 11.182], [1.164, 7.209, 6.351], [4.845, 2.131, 5.836], [5.746, 4.946, 5.6], [6.366, 3.865, 9.513], [6.431, 0.08, 12.347], [1.703, 10.051, 6.145], [0.727, 3.583, 11.153], [1.754, 4.837, 14.224], [8.859, 5.67, 11.672], [4.416, 0.54, 16.752], [5.318, 7.782, 7.473], [0.31, 5.913, 6.925], [3.46, 8.271, 5.799], [2.132, 4.286, 11.73], [8.858, 8.914, 8.624], [5.643, 9.071, 8.407], [2.88, 8.45, 10.538], [2.117, 8.838, 8.224], [7.311, 4.863, 5.135], [4.976, 3.59, 5.084], [1.847, 2.175, 7.428], [2.095, 8.552, 6.626], [9.536, 7.502, 9.239], [10.258, 8.285, 14.72], [7.946, 0.098, 10.253], [9.296, 1.217, 5.966], [7.33, 8.213, 11.758], [5.617, 6.168, 10.888], [4.357, 10.012, 8.725], [9.771, 6.56, 7.95], [8.734, 6.526, 10.271], [6.4, 3.652, 7.917], [5.002, 7.804, 5.873], [8.697, 2.614, 5.39], [0.357, 7.877, 10.098], [8.28, 0.032, 5.416], [10.353, 0.399, 9.827], [8.965, 9.682, 12.731], [3.174, 3.444, 9.214], [9.04, 0.003, 8.986], [7.707, 9.842, 11.705], [1.51, 6.898, 12.275], [6.719, 10.214, 5.82], [3.318, 1.574, 5.562], [5.481, 2.404, 7.346], [1.073, 9.668, 11.856], [1.006, 0.505, 10.92], [8.514, 4.124, 5.947], [2.349, 0.488, 9.956], [6.064, 8.851, 5.196], [4.911, 10.098, 12.715], [7.545, 4.745, 11.752], [1.253, 4.799, 7.657], [2.326, 5.552, 12.874], [6.324, 2.454, 23.093], [9.125, 9.638, 20.681], [7.789, 2.452, 24.485], [2.282, 0.294, 17.884], [2.419, 4.201, 21.052], [1.071, 5.954, 23.096], [1.071, 9.459, 23.092], [1.074, 2.458, 23.102], [9.047, 9.468, 22.895], [3.835, 7.708, 24.852], [7.814, 0.755, 21.1], [7.579, 2.353, 19.152], [6.94, 4.077, 14.877], [6.641, 4.2, 24.915], [3.798, 9.469, 22.896], [0.983, 0.83, 19.39], [5.1, 0.93, 21.293], [3.833, 4.206, 24.862], [5.211, 7.703, 23.386], [7.794, 5.951, 24.484], [10.234, 5.818, 19.307], [1.396, 7.707, 24.905], [9.049, 2.455, 22.903], [5.205, 0.705, 23.385], [6.286, 4.348, 19.491], [4.393, 3.582, 16.424], [4.89, 2.417, 19.09], [10.455, 0.707, 23.387], [9.517, 0.292, 18.696], [8.883, 5.855, 20.799], [3.248, 9.166, 20.798], [6.646, 7.702, 24.911], [3.579, 5.864, 20.735], [6.344, 0.58, 19.714], [7.794, 9.456, 24.482], [3.679, 2.407, 20.807], [7.328, 9.18, 19.812], [2.204, 7.406, 20.99], [2.543, 5.954, 24.482], [6.321, 9.454, 23.096], [2.542, 2.456, 24.49], [9.081, 4.206, 24.859], [0.423, 5.714, 16.287], [1.389, 0.704, 24.914], [10.28, 2.624, 19.22], [4.963, 4.158, 21.21], [9.726, 7.702, 21.129], [10.24, 4.189, 21.276], [9.08, 0.704, 24.86], [4.712, 9.826, 19.318], [10.317, 0.861, 21.251], [1.019, 4.206, 19.61], [6.638, 0.705, 24.911], [0.406, 8.173, 17.454], [3.831, 0.707, 24.858], [1.393, 4.208, 24.916], [10.458, 7.707, 23.383], [8.918, 2.465, 20.813], [1.0, 7.493, 19.187], [10.457, 4.204, 23.391], [2.545, 0.603, 20.795], [9.048, 5.957, 22.899], [9.085, 7.708, 24.852], [3.801, 5.952, 22.899], [2.542, 9.459, 24.48], [3.798, 2.459, 22.904], [5.206, 4.201, 23.39], [4.899, 5.993, 15.871], [6.322, 5.95, 23.1], [3.444, 2.149, 17.46], [4.8, 7.72, 21.113], [7.715, 4.112, 20.955], [1.038, 1.988, 11.668], [3.754, 9.618, 17.714], [8.455, 1.434, 17.837], [2.223, 5.667, 18.761], [7.094, 1.229, 14.861], [0.279, 3.829, 15.377], [0.661, 7.422, 15.91], [2.923, 8.355, 18.777], [2.315, 2.549, 19.19], [2.438, 7.39, 15.609], [9.389, 3.074, 14.024], [8.767, 8.195, 13.767], [3.784, 6.074, 13.2], [4.331, 7.572, 14.552], [3.605, 2.525, 11.071], [9.066, 6.615, 12.977], [5.004, 8.523, 17.004], [1.874, 3.224, 16.661], [10.082, 4.574, 11.65], [5.852, 4.555, 16.135], [5.116, 3.666, 11.755], [4.691, 9.741, 14.289], [6.779, 4.507, 17.585], [7.354, 8.386, 14.766], [6.288, 10.06, 15.728], [8.996, 2.464, 16.537], [0.685, 9.374, 19.942], [4.825, 5.763, 19.173], [7.29, 6.252, 19.707], [7.048, 0.392, 17.64], [2.797, 5.284, 16.413], [5.832, 7.735, 19.109], [7.992, 2.648, 14.901]]}, "structure_after_r2SCAN": {"cell_angstrom": [10.5, 10.5, 30.0], "elements": "O O O O Si O Si O O O O O Si O O Si Si Si O Si Si O O O Si O Si O O Si O O O Si O O O O O Si Si O O Si O O O O O Si Si O O O O O O Si Si O Si O O O Si Si O O Si O O Si O Hf Hf O O O O O O O O O O O O Hf O O Hf Hf O O O Hf Hf O O Hf O Hf Hf O Hf Hf Hf Hf O O Hf O Hf O O O O O O O O O O Hf O O O O Hf Hf Hf Hf O O O O Hf O Hf O O Hf O O O Ge Ge O O Lu Ge O O O O Ge O Lu Lu O O O O Ge O O O O Lu O O O O O Lu Lu Ge", "tags": "010011110010000101000110111100010010000011101100100010111111000110101101212112222211122112221222111211121121112222121111211121222112122222212111111111111111111111111111111111111", "positions_angstrom": [[7.958, 3.794, 7.444], [6.11, 8.508, 9.775], [5.118, 6.359, 5.144], [9.864, 5.05, 5.893], [2.944, 9.599, 9.361], [0.645, 3.343, 9.582], [6.187, 4.614, 10.974], [4.898, 8.538, 12.163], [9.252, 0.925, 7.595], [0.346, 1.408, 5.462], [3.919, 0.692, 11.956], [6.62, 9.999, 7.458], [1.799, 3.466, 8.406], [5.679, 4.941, 7.233], [5.818, 0.955, 5.285], [1.456, 8.185, 11.244], [1.825, 1.175, 6.14], [5.948, 7.75, 11.166], [1.164, 7.209, 6.351], [4.845, 2.131, 5.836], [5.746, 4.946, 5.6], [6.367, 3.865, 9.516], [6.441, 0.191, 12.246], [1.703, 10.051, 6.145], [0.756, 3.602, 11.161], [1.851, 4.952, 14.206], [8.889, 5.702, 11.658], [4.494, 0.845, 16.585], [5.318, 7.782, 7.473], [0.31, 5.913, 6.925], [3.46, 8.271, 5.799], [2.173, 4.306, 11.725], [8.858, 8.914, 8.624], [5.643, 9.071, 8.407], [2.898, 8.462, 10.523], [2.117, 8.838, 8.224], [7.311, 4.863, 5.135], [4.976, 3.59, 5.084], [1.847, 2.175, 7.428], [2.095, 8.552, 6.626], [9.539, 7.513, 9.231], [10.287, 8.454, 14.556], [7.899, 0.167, 10.16], [9.296, 1.217, 5.966], [7.365, 8.308, 11.755], [5.717, 6.202, 10.899], [4.357, 10.012, 8.725], [9.771, 6.56, 7.95], [8.719, 6.564, 10.269], [6.4, 3.652, 7.917], [5.002, 7.804, 5.873], [8.697, 2.614, 5.39], [0.361, 7.894, 10.089], [8.28, 0.032, 5.416], [10.325, 0.385, 9.86], [8.999, 9.812, 12.62], [3.193, 3.493, 9.177], [9.042, 0.01, 8.965], [7.721, 9.944, 11.626], [1.528, 6.921, 12.247], [6.719, 10.214, 5.82], [3.318, 1.574, 5.562], [5.481, 2.404, 7.346], [1.112, 9.686, 11.852], [1.007, 0.525, 10.917], [8.514, 4.124, 5.947], [2.312, 0.503, 9.906], [6.064, 8.851, 5.196], [4.94, 10.195, 12.616], [7.616, 4.716, 11.73], [1.253, 4.799, 7.657], [2.391, 5.611, 12.826], [6.44, 2.826, 22.944], [9.217, 9.995, 20.534], [7.905, 2.823, 24.337], [2.381, 0.624, 17.767], [2.53, 4.575, 20.897], [1.187, 6.326, 22.947], [1.188, 9.83, 22.944], [1.19, 2.829, 22.954], [9.163, 9.839, 22.746], [3.951, 8.08, 24.703], [7.914, 1.118, 20.971], [7.668, 2.701, 19.019], [6.955, 4.263, 14.708], [6.757, 4.572, 24.766], [3.914, 9.84, 22.748], [1.066, 1.178, 19.248], [5.2, 1.28, 21.154], [3.95, 4.578, 24.714], [5.327, 8.074, 23.238], [7.91, 6.323, 24.336], [10.354, 6.185, 19.17], [1.512, 8.079, 24.756], [9.166, 2.827, 22.755], [5.321, 1.076, 23.236], [6.406, 4.712, 19.351], [4.453, 3.854, 16.286], [4.977, 2.736, 18.95], [10.571, 1.079, 23.239], [9.585, 0.661, 18.554], [9.002, 6.218, 20.646], [3.394, 9.527, 20.659], [6.763, 8.074, 24.762], [3.683, 6.233, 20.58], [6.452, 0.929, 19.581], [7.91, 9.828, 24.333], [3.778, 2.755, 20.67], [7.432, 9.536, 19.664], [2.317, 7.785, 20.847], [2.66, 6.326, 24.333], [6.437, 9.825, 22.948], [2.658, 2.827, 24.341], [9.197, 4.578, 24.71], [0.483, 5.972, 16.208], [1.506, 1.076, 24.765], [10.373, 2.988, 19.066], [5.078, 4.519, 21.056], [9.814, 8.063, 21.002], [10.357, 4.55, 21.122], [9.197, 1.076, 24.711], [4.816, 10.188, 19.172], [10.424, 1.228, 21.1], [1.134, 4.558, 19.441], [6.754, 1.076, 24.762], [0.544, 8.484, 17.27], [3.948, 1.079, 24.71], [1.509, 4.58, 24.768], [10.575, 8.079, 23.234], [9.026, 2.827, 20.666], [1.11, 7.858, 19.027], [10.574, 4.576, 23.242], [2.641, 0.934, 20.655], [9.164, 6.329, 22.75], [9.202, 8.08, 24.703], [3.917, 6.324, 22.75], [2.658, 9.831, 24.331], [3.914, 2.831, 22.756], [5.322, 4.572, 23.241], [4.997, 6.251, 15.762], [6.438, 6.322, 22.951], [3.537, 2.445, 17.361], [4.936, 8.079, 20.968], [7.832, 4.476, 20.811], [1.024, 2.006, 11.674], [3.859, 9.949, 17.58], [8.503, 1.772, 17.693], [2.344, 6.03, 18.624], [7.245, 1.406, 14.652], [0.295, 4.06, 15.357], [0.732, 7.657, 15.754], [3.029, 8.707, 18.653], [2.41, 2.876, 19.096], [2.496, 7.593, 15.431], [9.477, 3.33, 13.874], [8.771, 8.316, 13.644], [3.85, 6.16, 13.096], [4.406, 7.735, 14.386], [3.65, 2.593, 11.02], [9.045, 6.676, 12.954], [5.116, 8.825, 16.911], [1.913, 3.54, 16.673], [10.154, 4.669, 11.594], [5.928, 4.799, 15.993], [5.146, 3.722, 11.768], [4.736, 9.914, 14.196], [6.87, 4.781, 17.431], [7.383, 8.565, 14.673], [6.357, 10.3, 15.594], [9.034, 2.766, 16.374], [0.72, 9.722, 19.752], [4.938, 6.117, 19.019], [7.418, 6.596, 19.529], [7.096, 0.74, 17.49], [2.868, 5.547, 16.318], [5.949, 8.078, 18.932], [8.06, 2.876, 14.698]]}, "run_times": ["melt and quench of 2 cells with the learned potential PET-MAD, 64 runs (177 atoms): 4,263 to 6,006 s each on 4 vCPUs (AMD EPYC).", "r²SCAN relaxation, 127 runs (177 atoms): 154 to 1,325 s each on 16 vCPUs (AMD EPYC, Intel Xeon).", "HSE06 single point, 4 runs (177 atoms): 616 to 988 s each on 16 vCPUs (AMD EPYC, Intel Xeon).", "r²SCAN relaxation (177 atoms): 655 s on 16 vCPUs (Intel Xeon)."]}